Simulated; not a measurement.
{"formula": "TmFeO3", "space_group": "P6_3cm", "property": "altermagnetism and spin splitting", "method": {"name": "r²SCAN+U (U = 2.5 eV on Fe)", "program": "our DFT code", "known_error": "Its classing of a given order agreed with a second analysis for all 137 antiferromagnets in our tests, so it is as sure as the calculated order and structure."}, "notes": ["These values belong to the calculated collinear order, which may well not be the real one, and another order would have others.", "The class leaves out the moments of the 4f electrons that are held in the core, and so holds only while those have no order of their own.", "The remaining notes are on the crystal's structure and ground state.", "Tm is calculated as trivalent, with its 4f electrons held in the core, so their moment and levels are left out. Its PAW file is pslibrary's, regenerated with an added f projector that was set by agreement with VASP.", "Tm's empty 4f level may really lie below the conduction band, and narrow the gap.", "In our tests on oxides, the gap in r²SCAN with a U missed measured ones by 0.5 eV on average, and was about as often too wide as too narrow.", "r²SCAN+U can choose the wrong magnetic order, or give one to a crystal that really has none."], "caution": "Some of these results are doubtful; see the notes after them.", "values": {"is_altermagnet_without_4f_moments": false, "largest_spin_moment_within_a_sphere_without_4f_moments_μB": 3.86, "best_other_order_less_best_altermagnet_meV_per_magnetic_atom": null}, "structure": {"cell": {"a": 5.985, "c": 11.676}, "sites": [["Tm", "2a", 0, 0, 0], ["Tm", "4b", "1/3", "2/3", 0.0437], ["Fe", "6c", 0.3339, 0, 0.2756], ["O", "2a", 0, 0, 0.2999], ["O", "4b", "1/3", "2/3", 0.2552], ["O", "6c", 0.3049, 0, 0.1101], ["O", "6c", 0.3615, 0, 0.4398]], "relaxed_in": "r²SCAN+U (U = 2.5 eV on Fe)", "starting_structure": "a calculated one from the Materials Project"}, "ground_state": {"method": "r²SCAN+U", "program": "our DFT code", "energy_above_hull_meV_per_atom": 5, "magnetic_order_without_4f_moments": "antiferromagnetic", "kind_of_order_is_decided_in_this_method": false}, "notes_on_the_results": {"notes": ["In the calculated order, spins are opposed in 2/3 of the Fe–Fe pairs at 3.46 Å. The real crystal's pattern can be another.", "It isn't an altermagnet, since a translation takes one spin's atoms to the other's, which makes the two spins' bands the same at every k-point. Of the orders that were searched, the best altermagnet lies within 0.5 meV per Fe of it, which is too close to rank. That compares the best order of each sort on the structure and k-points of the search's rougher runs, and so leaves out what each gains by relaxing. The two oppose about the same shares of the near pairs of spins, so a list of orders by those shares may show them as one.", "The remaining notes are on the crystal's structure and ground state.", "The crystal lies 5 meV per atom above another structure of this formula, a measured one (COD 2107088) in space group Pnma.", "The magnetic order is undecided, since the lowest states are too close to rank with confidence.", "In rougher runs, whose k-points may differ, another magnetic order lies only 0.1 meV per Fe above the one that is given, and has a gap in r²SCAN+U that is about 0.4 eV narrower.", "A non-collinear magnetic order, of which none was calculated, is likely to be lower.", "In its magnetic order, a distortion shifts atoms by up to 0.02 Å, which is averaged out in the structure that is given."]}}